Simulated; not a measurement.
{"formula": "KTlHgS2", "space_group": "P2/c", "property": "effective masses", "method": {"name": "r²SCAN+rVV10 without spin–orbit coupling or phonons, as the bare bands' conductivity masses, averaged over each edge's carriers at 300 K", "program": "The DFT code and BoltzTraP2 26.3.1", "known_error": "In our tests against HSE06 with spin–orbit coupling, r²SCAN's mean masses were 8% off for the electrons of 12 semiconductors and 13% off for the holes of nine, which were mostly too light."}, "notes": ["A carrier's mass is the harmonic mean over directions.", "The distance to the next band is the least at one k-point, among the states within 0.1 eV of the edge.", "Spin–orbit coupling on its heavy atoms can change the masses markedly.", "Coordinates of k are in the reciprocal axes of the conventional cell.", "The remaining notes are on the crystal's structure and ground state.", "The gap in r²SCAN+rVV10 is typically 20 to 30% too narrow, by our tests."], "caution": "The crystal's structure or ground state is in some doubt; see the notes after the results.", "structure": {"cell": {"a": 6.949, "b": 5.655, "c": 7.756, "beta": 90.42}, "sites": [["K", "2e", 0, 0.264, 0.25], ["Tl", "2f", 0.5, 0.0413, 0.25], ["Hg", "2b", 0.5, 0.5, 0], ["S", "4g", 0.2382, 0.2859, 0.6103]], "relaxed_in": "r²SCAN+rVV10", "starting_structure": "a calculated one from the Alexandria database"}, "values": {"electron_mass_mₑ": 0.47, "electron_masses_by_direction_mₑ": {"along b": 0.35, "at 15° from the normal to the ab plane": 0.38, "at 15° from a": 1.2}, "electron_density_of_states_mass_mₑ": 0.52, "effective_density_of_conduction_states_at_300_K_per_cm3": 9.4e+18, "conduction_bottom_at": "zone-boundary point k = (0.5, 0, 0)", "distance_to_the_next_conduction_band_eV": 0.45, "hole_mass_mₑ": 0.77, "hole_masses_by_direction_mₑ": {"at 16° from [10−1]": 0.69, "along b": 0.74, "at 22° from [101]": 0.9}, "hole_density_of_states_mass_mₑ": 1.1, "effective_density_of_valence_states_at_300_K_per_cm3": 2.7e+19, "valence_top_at": "zone-boundary point k = (0.5, 0, 0)", "distance_to_the_next_valence_band_eV": 0.25}, "ground_state": {"method": "r²SCAN+rVV10", "program": "dft", "energy_above_hull_meV_per_atom": 78, "magnetic_order": "none"}, "notes_on_the_results": {"notes": ["The remaining notes are on the crystal's structure and ground state.", "The crystal's relaxation moved far from the starting structure.", "The crystal's strongest bonds, judged by their lengths, formed layers before its relaxation, and now form a three-dimensional network."]}, "run_times": {"this_property": ["r²SCAN+rVV10 single point with band energies, 6 runs (10 atoms, 36 k-points): from 5 s (bands at 56 k-points) to 16 s (bands at 272 k-points) on 16 vCPUs (Intel Xeon), summing to 65 s.", "BoltzTraP2, band interpolation and Boltzmann transport (10 atoms, 3 bands, 755 irreducible k-points): 28 s on 4 vCPUs (AMD EPYC).", "Together these used 19 vCPU-minutes."]}}